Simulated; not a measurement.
{"formula": "Co8Pt", "space_group": "I4/mmm", "property": "magnetic ground state among collinear orders", "method": {"name": "r²SCAN", "program": "dft", "known_error": "On metals of V to Ni other than oxides and halides in our tests, it told rightly whether a magnet has a net moment or is an antiferromagnet in 82 of 96, made strong magnets' net moments 14% too large on average, and gave moments to 13 of 22 that have no magnetic order. Its competing phases and elements may have used one too. Put on one zero, their energies agreed within 0.13 meV per atom in nine of ten, but about one magnetic run in fifty ended in another state."}, "notes": ["The moments are spins alone, and a site's is that within a sphere whose radius is about 0.4 of its atom's shortest bond.", "A label such as Co1 counts that element's sites, in the structure's order.", "The values with spin–orbit coupling rest on a further run, with no atom moved and the spins started along c. All the others leave it out.", "Moments that are too large can reverse the polarisation's sign, as they do in iron.", "r²SCAN puts the magnetic metals Cr, Fe and Co too low in energy beside many of their compounds, so one that has been made can seem unstable, most of all where that element is among its competing phases.", "In our tests r²SCAN made most magnetic metals' net moments too large, a few by over half. A weak moment can be several times too large, and even a large one may not be real."], "caution": "Some of these results are doubtful; see the notes after them.", "structure": {"cell": {"a": 7.613, "c": 3.556}, "sites": [["Co", "8h", 0.3279, 0.3279, 0], ["Co", "8i", 0.3381, 0, 0], ["Pt", "2a", 0, 0, 0]], "relaxed_in": "r²SCAN", "starting_structure": "a calculated one from the Alexandria database"}, "values": {"magnetic_order": "ferromagnetic", "kind_of_order_is_decided_in_this_method": true, "net_moment_μB_per_formula_unit": 15.51, "magnetisation_T": 1.75, "site_moments_μB": {"Co1": 2.0, "Co2": 2.01, "Pt": 0.37}, "spin_polarisation_at_fermi_level_percent": -62, "with_spin_orbit": {"sizes_of_spin_moments_μB": {"Co": 1.97, "Pt": 0.36}, "net_spin_moment_μB_per_formula_unit": 15.21}, "without_it_on_the_same_k_points": {"sizes_of_spin_moments_μB": {"Co": 1.98, "Pt": 0.36}, "net_spin_moment_μB_per_formula_unit": 15.22}, "list_of_orders": [{"order": "parallel spins", "energy_meV_per_magnetic_atom": 0}, {"order": "spins opposed in none of the Co1–Co1 pairs at 2.44 Å, none of the Co2–Co2 pairs at 2.47 Å and half of the Co1–Co2 pairs at 2.50 Å", "energy_meV_per_magnetic_atom": 214}, {"order": "spins opposed in half of the Co1–Co1 pairs at 2.44 Å, none of the Co2–Co2 pairs at 2.47 Å and none of the Co1–Co2 pairs at 2.50 Å", "energy_meV_per_magnetic_atom": 228}, {"order": "spins opposed in all of the Co1–Co1 pairs at 2.44 Å, none of the Co2–Co2 pairs at 2.47 Å and half of the Co1–Co2 pairs at 2.50 Å", "energy_meV_per_magnetic_atom": 258}]}, "ground_state": {"method": "r²SCAN", "program": "dft", "energy_above_hull_meV_per_atom": 35}, "notes_on_the_results": {"notes": ["By their coarse meshes of k-points, the list's energies can be several meV off.", "The polarisation is averaged over about 0.1 eV, and is negative since it favours the minority spin.", "This is the lowest state found from 12 collinear starts. The list's distances and energies, per Co, are from rougher runs with fewer k-points, on the structure relaxed from parallel spins. An order that turns over less often, as with two layers up and two down, lies closer to parallel spins, at +193 meV per Co with the full k-points, but isn't counted as the best other state. The list leaves out further states, from +254 up."]}}